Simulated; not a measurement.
{"formula": "Si", "space_group": "Fd-3m", "property": "sound speeds, the Debye temperature, and rough estimates of the thermal conductivity", "method": {"name": "Christoffel's equation for sound, starting from the crystal as relaxed in LAK", "program": "VASP 6.6.1", "run_in": "LAK", "by_quantity": ["Debye temperature, longitudinal speed of sound, transverse speed of sound: LAK, from the elastic constants"], "in_general": "The elastic constants, from strained cells in the ground state's own method, give the speeds and the Debye temperature. Cahill's model gives the conductivity of a glass, and Slack's formula a rough one for the crystal, with no scattering calculated and the anharmonicity guessed from Poisson's ratio. In our test on 51 measured crystals, with r²SCAN's elastic constants, Slack's was typically off by a factor of 2.6, either way. The ground state's own program gives the stresses. Our own scripts fit the elastic constants to them, and apply the published formulas."}, "values": {"longitudinal_sound_speed_of_a_polycrystal_in_km/s": 9.29, "shear_sound_speed_of_a_polycrystal_in_km/s": 5.73, "Debye_mean_of_the_sound_speeds_in_km/s": 6.3, "highest_sound_speed_in_any_direction_in_km/s": 9.71, "lowest_sound_speed_in_any_direction_in_km/s": 5.07, "acoustic_impedance_of_a_polycrystal_in_MRayl": 21.2, "Debye_temperature_from_the_elastic_constants_in_K": 687, "least_lattice_thermal_conductivity_at_300_K_by_Cahill's_model_in_W/(m_K)": 1.18, "lattice_thermal_conductivity_at_300_K_by_Slack's_formula_in_W/(m_K)": 109.0}, "structure": {"origin_choice": 2, "cell": {"a": 5.466}, "sites": [["Si", "8a", 0.125, 0.125, 0.125]], "relaxed_in": "LAK", "starting_structure": "a measured one from the Crystallography Open Database"}, "notes_on_the_results": {"notes": ["Sound, from the elastic constants by VASP's LAK: in a polycrystal 9.29 km/s lengthwise and 5.73 in shear, from a bulk modulus of 97.1 GPa, a shear modulus of 75.1 GPa and a density of 2.28 g/cm³. Its acoustic impedance is 21.2 MRayl.", "The three waves' speeds in km/s are 8.76, 6.23 and 6.23 along a. Over all directions they range from 5.07 to 9.71.", "Debye temperature: 687 K, from a mean speed of 6.30 km/s, which is over the single crystal's directions and weights the slowest waves most.", "Cahill's model gives 1.18 W/(m K) at 300 K for the conductivity that its lattice would have as a glass, which is roughly the least that it could have.", "Slack's formula gives 110 W/(m K) at 300 K, for 2 atoms in the primitive cell and a Grüneisen parameter of 1.26, which is only guessed from Poisson's ratio, 0.19. No scattering of phonons was calculated."]}, "run_times": {"this_calculation": ["The learned potential PET-OMat, finite-difference Hessian to precondition DFT's relaxation, 2 runs (2 atoms): 9 to 10 s each on 4 vCPUs (AMD EPYC).", "VASP, LAK relaxation in a fixed cell for the elastic constants, 2 runs (2 atoms, 432 k-points, 3 steps): 32 to 33 s each on 4 vCPUs (AMD EPYC).", "Together these used 5.6 vCPU-minutes."]}}